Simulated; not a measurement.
{"formula": "LaInGe2", "space_group": "P4/mmm", "property": "Bader charges", "method": {"name": "r²SCAN, with Bader's analysis of the density", "program": "our DFT code", "known_error": "In our tests on over 100 crystals, our DFT code's and VASP's mean charges of an element differed by 0.01 e in the median, and by about 0.3 e at most, in perchlorates, where our DFT code's match a calculation with all the electrons."}, "notes": ["A Bader charge is not an oxidation state: in a salt it's usually smaller, and in an alloy it also counts how the atoms share the space.", "Our own script averages the atoms' charges, and gives any maximum of the density on a bond between two like atoms of a non-metal or metalloid to those atoms.", "Electrons between the atoms, as in an electride, count as an atom's unless the density has a maximum there."], "values": {"mean_charges_e": {"La": 1.35, "In": 0.02, "Ge": -0.68}, "mean_basin_volumes_Å3": {"La": 21.6, "In": 23.5, "Ge": 24.6}}, "structure": {"cell": {"a": 4.693, "c": 4.273}, "sites": [["La", "1a", 0, 0, 0], ["In", "1c", 0.5, 0.5, 0], ["Ge", "2e", 0, 0.5, 0.5]], "relaxed_in": "r²SCAN", "starting_structure": "a calculated one from the Alexandria database"}, "ground_state": {"method": "r²SCAN", "program": "our DFT code", "energy_above_hull_meV_per_atom": 107, "magnetic_order": "none"}, "run_times": {"this_property": ["Our DFT code, r²SCAN single point with Bader charges (4 atoms, 2,156 k-points): 20 s on 4 vCPUs (AMD EPYC)."]}}